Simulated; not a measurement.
{"formula": "Th2S3", "space_group": "Pnma", "property": "magnetic order and moments", "units": {"net spin moment": "μB per formula unit"}, "notes": ["A ground state's magnetic order is among collinear orders.", "A ground state's net spin moment is of the spins alone.", "A hybrid's magnetic order is among a few collinear orders from r²SCAN's search.", "The starting structure is a calculated one from the Materials Project, with 20 atoms in the primitive cell.", "Each ground state has the lowest of a few collinear magnetic orders, which needn't be the real crystal's.", "A method without structure_from relaxed the crystal itself. Its time sums all of its runs on this crystal, with any search of magnetic orders. A method with structure_from starts from that ground state, whose runs its time leaves out, and so does one with relaxed_again_from, which then relaxes the crystal by its own method. Runs on elements and free atoms, which many crystals share, are mostly left out too. Machines differ, so like runs' times can differ severalfold. K-points are counted before symmetry."], "notes_on_several_methods": [{"methods": ["LAK", "r²SCAN", "r²SCAN+D4", "r²SCAN+rVV10", "r²SCAN-L"], "note": "The ground state's runs didn't search the filling of the open d or f shell, so a state of lower energy, perhaps with a gap, may have been missed."}], "calculated": {"the local density approximation": [{"method": "LDA", "program": "our DFT code", "values": {"magnetic order": "none", "net spin moment": 0.0}, "vCPU_hours": 0.93, "longest_run": "Our DFT code, LDA single point (20 atoms, 84 k-points, spin-polarised, light settings): 49 s on 4 vCPUs (AMD EPYC)"}], "GGAs": [{"method": "AM05", "program": "VASP 6.6.1", "values": {"magnetic order": "none", "net spin moment": 0.0}}, {"method": "BLYP", "program": "our DFT code", "values": {"magnetic order": "none", "net spin moment": 0.0}, "vCPU_hours": 1.7, "longest_run": "Our DFT code, BLYP relaxation (20 atoms, 90 k-points, 7 steps): 67 s on 16 vCPUs (Intel Xeon)"}, {"method": "PBE", "program": "VASP 6.6.1", "values": {"magnetic order": "none", "net spin moment": 0.0}}, {"method": "PBE", "program": "our DFT code", "values": {"magnetic order": "none", "net spin moment": 0.0}, "vCPU_hours": 1.3, "longest_run": "Our DFT code, PBE single point (20 atoms, 24 k-points, spin-polarised): 52 s on 4 vCPUs (Intel Xeon)"}, {"method": "PBEsol", "program": "our DFT code", "values": {"magnetic order": "none", "net spin moment": 0.0}, "vCPU_hours": 0.98, "longest_run": "Our DFT code, PBEsol single point (20 atoms, 84 k-points, spin-polarised, light settings): 74 s on 4 vCPUs (Intel Xeon)"}, {"method": "PBEsol", "program": "VASP 6.6.1", "values": {"magnetic order": "none", "net spin moment": 0.0}}, {"method": "revPBE", "program": "our DFT code", "values": {"magnetic order": "none", "net spin moment": 0.0}, "vCPU_hours": 1.4, "longest_run": "Our DFT code, revPBE single point (20 atoms, 24 k-points, spin-polarised): 58 s on 4 vCPUs (Intel Xeon)"}, {"method": "RPBE", "program": "our DFT code", "values": {"magnetic order": "none", "net spin moment": 0.0}, "vCPU_hours": 1.4, "longest_run": "Our DFT code, RPBE single point (20 atoms, 24 k-points, spin-polarised): 63 s on 4 vCPUs (Intel Xeon)"}], "GGAs with dispersion forces": [{"method": "BEEF-vdW", "program": "VASP 6.6.1", "values": {"magnetic order": "none", "net spin moment": 0.0}}, {"method": "optB86b-vdW", "program": "VASP 6.6.1", "values": {"magnetic order": "none", "net spin moment": 0.0}}, {"method": "optB88-vdW", "program": "VASP 6.6.1", "values": {"magnetic order": "none", "net spin moment": 0.0}}, {"method": "rev-vdW-DF2", "program": "VASP 6.6.1", "values": {"magnetic order": "none", "net spin moment": 0.0}}, {"method": "rVV10", "program": "VASP 6.6.1", "values": {"magnetic order": "none", "net spin moment": 0.0}}, {"method": "vdW-DF-cx", "program": "VASP 6.6.1", "values": {"magnetic order": "none", "net spin moment": 0.0}}, {"method": "vdW-DF2", "program": "VASP 6.6.1", "values": {"magnetic order": "none", "net spin moment": 0.0}}, {"method": "vdW-DF3-opt2", "program": "VASP 6.6.1", "values": {"magnetic order": "none", "net spin moment": 0.0}}], "meta-GGAs": [{"method": "LAK", "program": "VASP 6.6.1", "qualified_as": {"magnetic order": "undecided"}, "values": {"magnetic order": "ferromagnetic", "net spin moment": 0.44}}, {"method": "MS2", "program": "VASP 6.6.1", "values": {"magnetic order": "none", "net spin moment": 0.0}}, {"method": "OFR2", "program": "VASP 6.6.1", "values": {"magnetic order": "none", "net spin moment": 0.0}}, {"method": "revTPSS", "program": "VASP 6.6.1", "values": {"magnetic order": "none", "net spin moment": 0.0}}, {"method": "r²SCAN", "program": "our DFT code", "qualified_as": {"magnetic order": "undecided"}, "values": {"magnetic order": "ferromagnetic", "net spin moment": 0.3}, "vCPU_hours": 3.3, "longest_run": "Our DFT code, r²SCAN single point (20 atoms, 84 k-points, spin-polarised, light settings): 2.4 min on 16 vCPUs (Intel Xeon)"}, {"method": "r²SCAN", "program": "VASP 6.6.1", "qualified_as": {"magnetic order": "undecided"}, "values": {"magnetic order": "ferromagnetic", "net spin moment": 0.26}}, {"method": "r²SCAN+D4", "program": "our DFT code", "qualified_as": {"magnetic order": "undecided"}, "values": {"magnetic order": "ferromagnetic", "net spin moment": 0.3}, "vCPU_hours": 4.1, "longest_run": "Our DFT code, r²SCAN+D4 single point (20 atoms, 84 k-points, spin-polarised, light settings): 3.1 min on 16 vCPUs (Intel Xeon)"}, {"method": "r²SCAN+rVV10", "program": "our DFT code", "qualified_as": {"magnetic order": "undecided"}, "values": {"magnetic order": "ferromagnetic", "net spin moment": 0.3}, "vCPU_hours": 3.3, "longest_run": "Our DFT code, r²SCAN+rVV10 single point (20 atoms, 84 k-points, spin-polarised, light settings): 1.8 min on 16 vCPUs (Intel Xeon)"}, {"method": "SCAN", "program": "VASP 6.6.1", "values": {"magnetic order": "none", "net spin moment": 0.0}}], "hybrid functionals": [{"method": "B3LYP", "program": "our DFT code", "values": {"magnetic order": "none", "net spin moment": 0.0}, "vCPU_hours": 22, "longest_run": "Our DFT code, B3LYP single point (20 atoms, 32 k-points, spin-polarised): 13 min on 32 vCPUs (Intel Xeon)"}, {"method": "HSE06", "program": "our DFT code", "values": {"magnetic order": "none", "net spin moment": 0.0}, "vCPU_hours": 15, "longest_run": "Our DFT code, HSE06 single point (20 atoms, 32 k-points, spin-polarised): 8.4 min on 32 vCPUs (AMD EPYC)"}, {"method": "HSE06", "program": "VASP 6.6.1", "values": {"magnetic order": "none", "net spin moment": 0.0}}, {"method": "HSE06+D3", "program": "our DFT code", "values": {"magnetic order": "none", "net spin moment": 0.0}, "vCPU_hours": 17, "longest_run": "Our DFT code, HSE06+D3 single point (20 atoms, 32 k-points, spin-polarised): 9.1 min on 32 vCPUs (AMD EPYC)"}, {"method": "HSEsol", "program": "our DFT code", "values": {"magnetic order": "none", "net spin moment": 0.0}, "vCPU_hours": 14, "longest_run": "Our DFT code, HSEsol relaxation (20 atoms, 32 k-points, 7 steps): 6.7 min on 32 vCPUs (AMD EPYC)"}, {"method": "PBE0", "program": "our DFT code", "values": {"magnetic order": "none", "net spin moment": 0.0}, "vCPU_hours": 17, "longest_run": "Our DFT code, PBE0 single point (20 atoms, 32 k-points, spin-polarised): 8.1 min on 32 vCPUs (AMD EPYC)"}, {"method": "r²SCAN0", "program": "our DFT code", "values": {"magnetic order": "none", "net spin moment": 0.0}, "vCPU_hours": 17, "longest_run": "Our DFT code, r²SCAN0 relaxation (20 atoms, 32 k-points, spin-polarised, 8 steps): 8.3 min on 32 vCPUs (AMD EPYC)"}, {"method": "r²SCANh", "program": "our DFT code", "values": {"magnetic order": "none", "net spin moment": 0.0}, "vCPU_hours": 19, "longest_run": "Our DFT code, r²SCANh relaxation (20 atoms, 32 k-points, 7 steps): 11 min on 32 vCPUs (AMD EPYC)"}]}, "without_a_value": [{"methods": ["revPBE+D3 in our DFT code"]}, {"methods": ["r²SCAN+D3 in our DFT code"]}, {"methods": ["r²SCAN in ABINIT"], "why": "Our set-up doesn't run it."}, {"methods": ["PBE+D3 in our DFT code"]}]}